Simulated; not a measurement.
{"formula": "CsPtF6", "space_group": "R-3m", "property": "relaxed structure and formation energy", "method": {"name": "r²SCAN", "program": "our DFT code", "known_error": "On oxides and halides in our tests, it missed measured formation enthalpies by 0.07 eV per atom and volumes by 1% on average. Its competing phases and elements may have used any of our builds. Put on one zero, their energies agreed within 0.13 meV per atom in nine of ten, but about one magnetic run in fifty ended in another state."}, "notes": ["A learned potential took the relaxation's first steps, and DFT finished it. No distortion of lower symmetry was looked for, except any that an order of spins or orbitals brings, so the crystal may be unstable against one.", "The values with spin–orbit coupling rest on a further run, with no atom moved and the spins started along c. All the others leave it out. In our tests on six compounds, our DFT code and VASP differed by 0.01 eV per atom on average in the coupling's effect on the formation energy.", "The hull is built from a list of measured and predicted phases of these elements, in the same method. Most of those were relaxed by a learned potential and then loosely by DFT, which in a few left the potential's cell as it was.", "In our tests the cohesive energies of 22 transition metals missed by 0.4 eV per atom on average, and a compound carries its elements' errors in proportion.", "The formation energy is relative to bcc Cs, fcc Pt and F₂ molecules.", "Its two gaps alone don't show whether spin–orbit coupling has inverted the bands.", "Without a U, r²SCAN can turn an insulating oxide or halide with moments into a metal.", "The magnetic orders were compared without spin–orbit coupling, which is strong on Pt, and can change which is lowest.", "r²SCAN can give a metal moments that are too large, or that the real one lacks, and can choose the wrong order."], "caution": "Some of these results are doubtful; see the notes after them.", "structure": {"cell": {"a": 5.738, "c": 15.661}, "sites": [["Cs", "3a", 0, 0, 0], ["Pt", "3b", 0, 0, 0.5], ["F", "18h", 0.1548, 0.8452, 0.4291]], "relaxed_in": "r²SCAN", "before_relaxation": {"source": "a calculated one from the Alexandria database", "space_group": "R-3m", "cell": {"a": 5.783, "c": 15.823}, "sites": [["Cs", "3a", 0, 0, 0], ["Pt", "3b", 0, 0, 0.5], ["F", "18h", 0.1573, 0.8427, 0.4294]]}}, "values": {"formation_energy_eV_per_atom": -1.941, "energy_above_hull_meV_per_atom": 7, "cohesive_energy_eV_per_atom": 3.4, "band_gap_eV": 0.0, "states_at_fermi_level_per_eV_per_atom": 0.32, "unenhanced_sommerfeld_coefficient_mJ_per_K2_per_mol_of_atoms": 0.75, "density_g_per_cm3": 4.93, "volume_Å3_per_atom": 18.6, "magnetic_order": "ferromagnetic", "kind_of_order_is_decided_in_this_method": false, "net_moment_μB_per_formula_unit": 1.0, "formation_energy_with_spin_orbit_eV_per_atom": -1.985, "band_gap_with_spin_orbit_eV": 0.11, "dimensions_of_bonding": 3, "is_polar": false, "nearest_neighbours_Å": {"Pt–F": 1.9, "Cs–F": 3.24}, "neighbours": {"Cs": "12 F at 3.24 Å", "Pt": "6 F at 1.90 Å [PtF₆ octahedron]", "F": "1 Pt at 1.90 Å and 2 Cs at 3.24 Å"}, "lowest_mixture_of_other_formulas": [{"formula": "Cs2PtF6", "space_group": "Fm-3m", "share_of_atoms": 0.562, "formation_energy_eV_per_atom": -2.404, "structure_is_from": "the Materials Project"}, {"formula": "PtF6", "space_group": "Pnma", "share_of_atoms": 0.438, "formation_energy_eV_per_atom": -1.229, "structure_is_from": "the Materials Project"}], "energy_above_that_mixture_meV_per_atom": -51}, "notes_on_the_results": {"notes": ["The states at the Fermi level are averaged over about 0.1 eV. Its bands overlap so little that this average may be what gives it most of them, so they and the Sommerfeld coefficient are only rough.", "Another state ties with parallel spins, which are shown by convention.", "The crystal lies 7 meV per atom above another structure of this formula, one from Alexandria in space group R-3m too but with its atoms arranged differently. That structure has a formation energy of −1.948 eV per atom and 18.3 Å³ per atom, and is listed with 8 atoms in its primitive cell. On its own mesh of k-points, that structure's gap is 0.1 eV in r²SCAN (a full calculation may find another magnetic order, and a gap that differs by about 1 eV).", "The relaxed crystal is itself among the listed phases, one built by analogy with a form of LiPtF₆.", "The magnetic order is undecided, since the lowest states are too close to rank with confidence.", "The Pt ions lie on a symmetry axis and, by a rough count from the net moment, may have their d level partly filled. Uniform strains that split it led to no clearly lower state, but no run started from a Jahn–Teller distortion that alternates from ion to ion. So r²SCAN could have missed a gap that needs such a distortion, or an order of the orbitals or charges.", "Any gap is under 0.05 eV, as the valence and conduction bands touch or nearly do. They are at most 0.02 eV apart.", "Spin–orbit coupling takes its largest spin moment from 0.40 to 0.21 μB."]}, "run_times": {"relaxation_and_ground_state": ["The learned potential PET-MAD, first guess at the structure, which DFT may not use (8 atoms): 10 s on 4 vCPUs (AMD EPYC).", "Our DFT code, r²SCAN single point, 8 runs: from 8 s (8 atoms, 5×5×5 k-mesh, light settings) to 20 s (16 atoms, 64 k-points, spin-polarised, light settings) on 4 vCPUs (Intel Xeon), summing to 97 s.", "Our DFT code, r²SCAN single point, 5 runs (spin-polarised): from 7 s (16 atoms, 64 k-points, light settings) to 46 s (16 atoms, 392 k-points) on 16 vCPUs (Intel Xeon), summing to 85 s.", "Our DFT code, r²SCAN relaxation (8 atoms, 320 k-points, spin-polarised, 6 steps): 12 s on 16 vCPUs (Intel Xeon).", "Our DFT code, r²SCAN single point with band energies, 2 runs (8 atoms, 784 k-points, spin-polarised): 11 s (bands at 189 k-points) and 13 s (bands at 10 k-points) on 16 vCPUs (Intel Xeon).", "Our DFT code, r²SCAN single point with density of states (8 atoms, 5×5×5 k-mesh, 10×10×10 k-mesh for the density of states, spin-polarised): 4 s on 16 vCPUs (AMD EPYC).", "Our DFT code, r²SCAN+SOC single point with density of states (8 atoms, 5×5×5 k-mesh, 10×10×10 k-mesh for the density of states): 54 s on 16 vCPUs (Intel Xeon).", "Our DFT code, r²SCAN+SOC single point with band energies, 2 runs (8 atoms, 5×5×5 k-mesh): 4 s (bands at 14 k-points) and 17 s (with a search for the band edges over many further k-points) on 16 vCPUs.", "Together these used 60 vCPU-minutes."]}}